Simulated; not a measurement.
{"film": "Mo", "face": "Mo(110)", "precursor": "Mo(PF3)6", "co_reactants": ["O2", "H2"], "about": "A calculated cycle of thermal atomic layer deposition (ALD), in growth on one face of the film itself, so it says nothing of nucleation on another material. Its values are calculated, and use a measurement only where they say so. The precursor and the process may never have been tried, and volatility wasn't calculated. * marks an adsorbed species, (g) a gas and (s) a solid. Formulas show which atoms are joined, and no multiple bonds.", "caveat": "In rev-vdW-DF2's tests of this slab with Cl, CO and an adatom, a finer k-mesh than the energies' moved an energy of adsorption by up to 0.03 eV (1.5%), a wider cell (where the site was the same) by 0.02 eV (0.8%), and more held layers by 0.02 eV (0.9%), where the percentages are of those energies' mean size.", "series": ["Thermal ALD on Mo(110) with O2 and then H2, in which the metal's precursor changes", "Thermal ALD on Mo(110) from Mo(PF3)6, in which the co-reactant changes", "Thermal ALD from Mo(PF3)6 and O2 and then H2, in which the film or its face changes"], "conditions": "Mo(PF3)6 at 10 Pa for 2 s, then O2 at 100 Pa for 10 s, then H2 at 100 Pa for 10 s, each followed by 5 s in vacuum.", "method": {"slab": "The slab was cut from the crystal at rev-vdW-DF2's lattice (a = 3.149 Å), and is 6.7 Å thick, with its lowest 50% of atoms held.", "dft": "Plane-wave PAW DFT in our DFT code. Each adsorbed fragment and each step was calculated alone on a slab about 11 to 14 Å wide. Learned potentials proposed poses and paths, and rev-vdW-DF2 gave the structures and the adsorbates' harmonic vibrations. r²SCAN+rVV10, optB88-vdW and RPBE are single points on those. optB88-vdW is close kin to rev-vdW-DF2, so their agreement shows little. RPBE has no dispersion, and can leave a molecule unbound on those structures, which acts as a false barrier to its landing, so its kinetics means little for bulky precursors.", "network": "The steps were listed by rule: the loss of each ligand, the scissions of small fragments, chosen transfers of H and of ligands, and the ways to volatile products. A step outside that list may be faster. A metal complex or silane that any of our cycles doses is taken only in the pose in which it lands, even where a step makes it on the face. Some have a form that is lower by 0.2 to about 2 eV, so such a step can be far too slow.", "rates": "Harmonic transition-state theory, on the adsorbates' own modes less a saddle's lowest, with those under 50 cm⁻¹ raised to that, and ideal gases with their full entropy. There's no tunnelling, and equivalent paths count once. Diffusion and a molecule's landing in its adsorbed state are assumed to have no barrier. An atom joins or leaves a solid, with no barrier, as a bare adatom. On a flat face a lone one usually lies well above the solid, so the last ligand may leave more easily at a real step or island. A metal atom can also do so with one of the face's O, as at a kink, and in a further run with one halogen. Either can give etching, which may or may not be real. Where DFT's layers of a compound film's own elements, or of Al or Zn, gather into islands, atoms also pass straight between those and the solids, which can speed etching as well as growth, though a step's values are a lone adatom's. Other atoms first have to leave theirs.", "simulation": "Our own mean-field rate equations, with 15 sites a nm² and nothing fitted to measurements, ran from the clean face for up to 100 cycles. Residues can go on building up for thousands, so even a growth that isn't marked as still changing may later fall, or stop. By-products never return, one with a metal, Si or B but no C or H leaves no faster than its vapour pressure in that functional allows (where it isn't also a reactant, and the calculated solids and 100 Pa of O2 can make it up; RPBE's is often many powers of ten above the others', and can give false etching), and the face keeps its structure. In a cycle, residues stay on top and block the face, and a solid that their chemical potentials favour is only noted. The precursor was also run by itself, on the steps that all its cycles on this face share, and once more with its metal's carbides, nitrides, oxides and phosphides free to grow and one atomic layer of the film within reach. Any carbon of its own can also become graphite, with no barrier, in a third such run, and in no other. In those three its own O, and its N except on a nitride, are crowded as its other fragments are. No other solid has a surface of its own, so the model can miss the growth of an oxide that ends a real window. The cycles ended sooner only where they repeated exactly, or were very slow to integrate. Any others are marked as still changing if their deposit varied by over 5% plus 0.005 atoms a nm² in the last 30, unless they swing. A swing's mean can depend on the time steps. Bare foreign adatoms that are under 1e-20 a site name no solid, unless the face also holds islands of them, or bare carbon chains.", "crowding": "A fragment's binding weakens as in DFT's layers of it, or of one with the same two or more atoms other than H, and steeply beyond the densest, which a small cell can make too sharp for a large ligand. Any other, and NH3, is raised by the layer's spreading pressure times its van der Waals footprint, and if it's volatile by at most its binding. Any attraction in DFT's layers is left out, unless single atoms gather into islands. A gas with a calculated vapour pressure counts as volatile above 1e-4 Pa, a sharp switch that can itself start or stop the growth. Only this cycle's own layers lend their curves, so another cycle on this face may crowd the same fragment differently. A molecule that may lie on top of the layer takes almost no room, so one that evaporates slowly can pile up past a layer. A metal complex's saddle is raised as its reactants are, and any other by the mean of its two sides. There are no hydrogen bonds between unlike species, so NH3 and H2O are hindered too much. In 5678 of our rev-vdW-DF2 calculations of a fragment or a saddle in a layer of another, made after this rule was chosen, the mean rise was 0.52 eV, and 0.80 eV by this rule, whose mean error was 0.50 eV (77% of the rises' mean size). 40% of those layers were of O, CO, Cl or F, and 75% on pure metals. A full layer can jam, since a step's products need their whole size in it, which can give a false lack of growth. Growth can be very sensitive to those sizes: making one residue 7% smaller cut one cycle's a hundredfold, and giving fragments that differ only in H their own sizes, in place of one, moved some onsets by over 200 K, in several functionals alike. The model also assumes that H crowds only H, that bare metal atoms crowd only each other, that a co-reactant's own O, N, halogen, Si, B, Al or Zn species crowd only each other (but for O beside a halide or oxide precursor), and that all the rest crowd each other. In DFT's layers those groups do crowd each other. The assumption stands in for a real layer's defects and for reactions on top of it, so the groups' amounts can add up to more than a real face holds. One further run has a single group."}, "checks_against_measurements": ["This model missed our pass mark against published processes (70% of each outcome right, and temperatures within 50 K, better than guessing their median and 75% in order). So did an earlier version, whose cases guided its changes. It ran at its own doses, on flat faces, and is fitted to no case, but wasn't built blind to any. Growth counted, self-limited or not, at any temperature that the paper tried, unless one foreign solid stayed favoured. The figures are rev-vdW-DF2's. Its new cases are too few for a pass. Of 6 processes that grew the metal, it grew it in 3, but all of those are just old cases with one more dose. In 6 that grew an oxide or a nitride, it grew no metal, but nothing else either. For 7 precursors, its temperatures of decomposition were a mean 219 K from the published ones (42% of the absolute temperature; +162 K with its sign), or 120 K (23%; +40 K) if their carbon can become graphite, against 85 K for guessing their median. Many of the published ones are only upper bounds, and one is disputed. On the old cases, which are no test of the changes, it grew the metal in 19 of the 24 that did (RPBE in 4, and rev-vdW-DF2 in 2 if every adsorbate crowds every other), and wrongly in 3 of the 11 that didn't. It was off by 78 K (16%; +58 K) in 18 lowest reported temperatures of growth, against 47 K for guessing, and by 267 K (50%; +255 K) in 8 of decomposition, or 126 K (24%; +37 K) with graphite, against 86 K. Temperatures outside 50 to 650 °C count as those ends, and without graphite 9 of the 15 precursors didn't decompose below 650 °C. Most of the processes that grew the metal burn the ligands of Ru, Rh or Ir, and none confirms the model's growth from a chloride, or of a silicide or an aluminide.", "Against the tabulated enthalpies of 26 whole reactions of 12 precursors (halides, carbonyls and RuO₄), for each molecule of precursor, the mean absolute error was 1.57 eV (47% of the mean size) in rev-vdW-DF2, 1.59 (47%) in r²SCAN+rVV10, 1.94 (57%) in optB88-vdW and 1.76 (52%) in RPBE. Every one was too far uphill in every method, so the methods' spread doesn't show this error. VASP repeated three of them in all but RPBE, and was a further 0.05 to 0.36 eV uphill (2% to 13% of the error). In rev-vdW-DF2, 93 differences between them of over 0.3 eV (5.1 on average) were 15% off, and 95% had the right sign. So rev-vdW-DF2 missed our pass mark (0.5 eV and 15%). For 3 that burn two precursors' ligands, the mean absolute error was 5.53 eV (8.9% of the mean size) in rev-vdW-DF2, 4.46 (7.1%) in r²SCAN+rVV10, 5.67 (9.1%) in optB88-vdW and 4.88 (7.8%) in RPBE. So rev-vdW-DF2 missed our pass mark (the same).", "Against 15 barriers of small molecules on Ru, Rh, Ir and NiAl, derived from measurements (three are those of functionals that match molecular beams, one of them RPBE), the mean absolute error was 0.41 eV (46% of the mean size) in rev-vdW-DF2, 0.50 (55%) in r²SCAN+rVV10, 0.35 (39%) in optB88-vdW and 0.16 (18%) in RPBE. On average rev-vdW-DF2 put the 7 from the gas 0.56 eV (77%) too low, the 5 splittings on the surface 0.29 eV (31%) too low and the 3 recombinations 0.28 eV (22%) too high. In rev-vdW-DF2, 29 differences between them of over 0.2 eV (0.87 on average) were 58% off, and 86% had the right sign. So rev-vdW-DF2 missed our pass mark (0.2 eV and 25%, with differences under 50% off and 85% right in sign). RPBE met it. Trends between faces are barely tested. No measured case had a halogen, a precursor or a large ligand, or was on Mo or a silicide.", "Against 9 binding energies of H, O and small molecules on Ru, Rh and Ir, derived from measurements, the mean absolute error was 0.33 eV (29% of the mean size) in rev-vdW-DF2, 0.49 (43%) in r²SCAN+rVV10, 0.33 (29%) in optB88-vdW and 0.29 (25%) in RPBE. In rev-vdW-DF2, all of them were too strong. RPBE's error is mostly that of NH₃ and two alkanes, which it binds too weakly or not at all. In rev-vdW-DF2, 7 differences between them of over 0.2 eV (0.61 on average) were 25% off, and 100% had the right sign. So rev-vdW-DF2 missed our pass mark (0.2 eV and 25%, with differences under 50% off and 85% right in sign). Trends between faces are barely tested. No measured case had a halogen, a precursor or a large ligand, or was on Mo or a compound."], "this_network": {"fragments": 43, "steps": {"with a saddle": 42, "with no saddle on their lowest proposed path": 4, "with an estimated top": 5, "dropped, since a fragment of theirs falls apart by itself": 1}, "layers": 6}, "how_steps_are_given": "Each functional's list is the reaction energy and the barrier (electronic, in eV), and log10 of the rate constant per second at 200, 300 and 400 °C. All are for the bare face, and count from reactants that lie apart, so crowding changes them. A rate is the constant times each reactant's coverage, and a landing's is for one site at its dose's pressure. The bonds and the prefactor are rev-vdW-DF2's, and the prefactor goes with the electronic barrier at 300 °C. The lists of fastest steps rank only scissions, chosen transfers and desorption, and not additions or most other reverse steps, which may be faster.", "cycle": {"simulation": "rev-vdW-DF2's at 400 °C", "outcome": "no growth of Mo, with solid MoO2 favoured", "route": "A closed route for one unit of film, which doesn't run at any useful rate. It's pieced together from the commonest steps in any of that simulation's cycles, with a preference for taking up a co-reactant and for ordinary by-products. On balance this route takes up no H2.", "net": {"reaction": "Mo(PF3)6(g) + 3 O2(g) → Mo(s) + 6 POF3(g)", "electronic energy, and free energy at 200, 300 and 400 °C with each gas at 1 bar, in eV": {"rev-vdW-DF2": [-13.56, -14.93, -15.2, -15.46], "r²SCAN+rVV10": [-14.4, -15.76, -16.03, -16.29], "optB88-vdW": [-13.42, -14.79, -15.06, -15.32], "RPBE": [-13.59, -14.95, -15.22, -15.48]}, "agreement": "The functionals agree on the sign at 300 °C, where they differ by up to 0.97 eV, or 6% of its mean size.", "by_other_methods": {"about": "Enthalpy at 298 K, partly from measurement. The gases and the solid's free atoms are in each method, in Gaussians, with rev-vdW-DF2's vibrations. The atoms condense by their elements' measured enthalpies of sublimation (CRC Handbook, 2000), and a compound forms from its elements in rev-vdW-DF2. It has no spin–orbit coupling, whose lowering of a heavy atom would put deposition further downhill. No rate or simulation uses it. Against the tabulated enthalpies of 12 reductions of gaseous halides and oxides by H₂, the mean absolute error was 0.46 eV (20% of the mean size) in ωB97M-V, 0.55 (23%) in ωB97M(2) and 0.35 (15%) in CCSD(T). So ωB97M-V missed our pass mark (0.5 eV and 15%). On the 26 reactions by which the slabs' methods were checked, the mean absolute error was 0.72 eV (21% of the mean size) in ωB97M-V, 0.85 (25%) in ωB97M(2) and 0.32 (9.4%) in CCSD(T). On the 3 that burn ligands, the mean absolute error was 1.68 eV (2.7% of the mean size) in ωB97M-V, 1.68 (2.7%) in ωB97M(2) and 0.32 (2.1%) in CCSD(T) (on the 1 that gave a value). No scored case had Rh or Ir.", "enthalpy_at_25_°C_eV": {"ωB97M-V": -15.08, "ωB97M(2)": -14.73}}}, "doses": [{"dose": "Mo(PF3)6", "sum": "Mo(PF3)6(g) + 6 O* → Mo(s) + 6 POF3(g)", "steps": [{"step": "Mo(PF3)6(g) → Mo(PF3)6*", "rev-vdW-DF2": [-0.44, 0.0, 2.8, 2.2, 1.9], "r²SCAN+rVV10": [-0.66, 0.0, 3.5, 3.5, 3.4], "optB88-vdW": [-0.65, 0.0, 3.5, 3.5, 3.4], "RPBE": [0.37, 0.37, -5.9, -5.0, -4.3]}, {"step": "Mo(PF3)6* → Mo(PF2)2(PF3)3* + PF3* + 2 F*", "note": "Its top isn't a converged saddle, but is held where a learned potential's was. In DFT further bonds parted beyond its top. No minimum was found for Mo(PF3)5*, whose pieces stand for it.", "rev-vdW-DF2": [-5.94, 1.02, 1.8, 3.6, 4.9], "r²SCAN+rVV10": [-6.55, 0.93, 2.8, 4.5, 5.6], "optB88-vdW": [-5.74, 0.95, 2.6, 4.3, 5.5], "RPBE": [-3.62, 2.18, -10.5, -6.5, -3.7], "log10_prefactor": 12.6}, {"step": "Mo(PF2)2(PF3)3* → Mo(PF2)(PF3)3* + PF2*", "rev-vdW-DF2": [-0.1, 0.36, 9.4, 10.0, 10.5], "r²SCAN+rVV10": [-0.05, 0.4, 9.0, 9.7, 10.2], "optB88-vdW": [-0.09, 0.37, 9.3, 9.9, 10.4], "RPBE": [-0.48, 0.39, 9.0, 9.8, 10.3], "bonds_at_the_saddle": "Mo–P 2.88 Å", "log10_prefactor": 13.2}, {"step": "Mo(PF2)(PF3)3* → Mo(PF2)(PF3)2* + PF3*", "note": "Its lowest proposed path had no saddle. Any further barrier is the height of a pose on that path over the lowest one.", "rev-vdW-DF2": [-0.24, 11.3, 11.7, 12.0], "r²SCAN+rVV10": [-0.22, 0.28, 10.7, 11.3, 11.6], "optB88-vdW": [-0.21, 0.24, 11.2, 11.7, 12.0], "RPBE": [-0.33, 0.22, 11.5, 11.9, 12.1], "log10_prefactor": 13.8}, {"step": "Mo(PF2)(PF3)2* → Mo(PF2)(PF3)* + PF3*", "note": "In DFT further bonds parted beyond its top.", "rev-vdW-DF2": [-0.74, 8.5, 9.2, 9.7], "r²SCAN+rVV10": [-0.88, 0.39, 8.4, 9.1, 9.6], "optB88-vdW": [-0.68, 8.5, 9.2, 9.7], "RPBE": [-0.68, 0.54, 6.8, 7.8, 8.5], "bonds_at_the_saddle": "Mo–F 2.53 Å", "log10_prefactor": 12.5}, {"step": "Mo(PF2)(PF3)* → Mo(PF3)* + PF2*", "rev-vdW-DF2": [0.04, 10.4, 10.8, 11.2], "r²SCAN+rVV10": [0.06, 0.34, 9.5, 10.2, 10.6], "optB88-vdW": [0.03, 0.25, 10.5, 10.9, 11.2], "RPBE": [-0.08, 10.6, 11.1, 11.4], "bonds_at_the_saddle": "Mo–P 2.75 Å", "log10_prefactor": 13.1}, {"step": "Mo(PF3)* → Mo* + PF3*", "note": "Its lowest proposed path had no saddle. Any further barrier is the height of a pose on that path over the lowest one.", "rev-vdW-DF2": [9.9, 10.3, 10.6], "r²SCAN+rVV10": [0.32, 0.33, 9.0, 9.6, 10.0], "optB88-vdW": [0.24, 0.24, 10.2, 10.6, 10.9], "RPBE": [0.25, 0.25, 10.6, 11.1, 11.3], "log10_prefactor": 12.6}, {"step": "PF2* + F* → PF3*", "times": "2", "rev-vdW-DF2": [1.04, 1.3, -1.2, 1.2, 2.9], "r²SCAN+rVV10": [1.12, 1.43, -2.6, 0.1, 1.9], "optB88-vdW": [1.04, 1.31, -1.3, 1.1, 2.9], "RPBE": [0.94, 1.26, -0.8, 1.6, 3.2], "bonds_at_the_saddle": "F–P 2.09 Å", "log10_prefactor": 12.7}, {"step": "PF3* + O* → POF3*", "times": "6", "rev-vdW-DF2": [1.27, 1.32, -1.8, 0.7, 2.4], "r²SCAN+rVV10": [1.25, 1.32, -1.8, 0.7, 2.4], "optB88-vdW": [1.28, 1.33, -1.9, 0.6, 2.3], "RPBE": [1.4, 1.41, -2.8, -0.2, 1.7], "bonds_at_the_saddle": "O–P 1.81 Å", "log10_prefactor": 12.2}, {"step": "POF3* → POF3(g)", "times": "6", "rev-vdW-DF2": [1.75, 1.75, -1.9, 1.3, 3.4], "r²SCAN+rVV10": [1.9, 1.9, -3.4, 0.0, 2.4], "optB88-vdW": [1.79, 1.79, -2.2, 1.0, 3.2], "RPBE": [0.71, 0.71, 9.2, 10.4, 11.2], "log10_prefactor": 16.7}, {"step": "Mo* → Mo(s)", "reaction_energy_eV": {"rev-vdW-DF2": -1.12, "r²SCAN+rVV10": -1.18, "optB88-vdW": -1.03, "RPBE": -0.99}}]}, {"dose": "O2", "sum": "3 O2(g) → 6 O*", "steps": [{"step": "O2(g) → O2*", "times": "3", "rev-vdW-DF2": [-1.65, 0.0, 5.2, 5.1, 5.1], "r²SCAN+rVV10": [-1.42, 0.0, 5.2, 5.1, 5.1], "optB88-vdW": [-1.7, 0.0, 5.2, 5.1, 5.1], "RPBE": [-1.24, 0.0, 5.2, 5.1, 5.1]}, {"step": "O2* → 2 O*, with no saddle by assumption", "times": "3", "note": "Many starts of O2* fell apart as they relaxed on the learned potential PET-MAD, so the simulation lets it split and rejoin with no saddle, beside any path that has one. DFT didn't test that.", "reaction_energy_eV": {"rev-vdW-DF2": -6.85, "r²SCAN+rVV10": -7.38, "optB88-vdW": -6.89, "RPBE": -6.29}}]}]}, "competing_reactions": {"fastest_steps_of_each_reactant_and_ligand": {"Mo(PF3)6*": [{"step": "Mo(PF3)6* → Mo(PF3)6(g)", "rev-vdW-DF2": [0.44, 0.44, 13.0, 13.1, 13.1], "r²SCAN+rVV10": [0.66, 0.66, 11.4, 12.4, 13.1], "optB88-vdW": [0.65, 0.65, 11.5, 12.5, 13.1], "RPBE": [-0.37, 0.0, 13.0, 13.1, 13.1], "log10_prefactor": 17.0}, {"step": "Mo(PF3)6* → Mo(PF2)2(PF3)3* + PF3* + 2 F*", "values": "as above"}], "O2*": [{"step": "O2* → 2 O*", "rev-vdW-DF2": [-6.85, 0.08, 11.6, 11.7, 11.8], "r²SCAN+rVV10": [-7.38, 0.05, 11.9, 12.0, 12.1], "optB88-vdW": [-6.89, 0.08, 11.6, 11.8, 11.9], "RPBE": [-6.29, 0.14, 11.0, 11.2, 11.4], "bonds_at_the_saddle": "O–O 1.30 Å", "log10_prefactor": 12.4}, {"step": "O2* → O2(g)", "rev-vdW-DF2": [1.65, 1.65, -1.2, 1.7, 3.7], "r²SCAN+rVV10": [1.42, 1.42, 1.2, 3.7, 5.4], "optB88-vdW": [1.7, 1.7, -1.8, 1.2, 3.3], "RPBE": [1.24, 1.24, 3.1, 5.3, 6.8], "log10_prefactor": 16.2}], "H2*": [{"step": "H2* → 2 H*", "rev-vdW-DF2": [-1.01, 0.07, 12.9, 12.9, 13.0], "r²SCAN+rVV10": [-1.13, 0.05, 13.0, 13.1, 13.1], "optB88-vdW": [-0.99, 0.09, 12.7, 12.8, 12.8], "RPBE": [-0.95, 0.07, 12.9, 12.9, 12.9], "bonds_at_the_saddle": "H–H 1.02 Å", "log10_prefactor": 13.5}, {"step": "H2* → H2(g)", "rev-vdW-DF2": [0.4, 0.4, 10.5, 11.1, 11.6], "r²SCAN+rVV10": [0.49, 0.49, 9.5, 10.3, 10.9], "optB88-vdW": [0.35, 0.35, 11.0, 11.6, 11.9], "RPBE": [0.21, 0.21, 12.6, 12.8, 13.0], "log10_prefactor": 14.7}], "PF3*": [{"step": "PF3* → PF2* + F*", "rev-vdW-DF2": [-1.04, 0.27, 10.2, 10.7, 11.0], "r²SCAN+rVV10": [-1.12, 0.31, 9.7, 10.3, 10.7], "optB88-vdW": [-1.04, 0.27, 10.1, 10.6, 11.0], "RPBE": [-0.94, 0.32, 9.6, 10.2, 10.6], "bonds_at_the_saddle": "F–P 2.09 Å", "log10_prefactor": 13.0}, {"step": "PF3* → PF3(g)", "rev-vdW-DF2": [1.54, 1.54, 0.8, 3.5, 5.3], "r²SCAN+rVV10": [1.88, 1.88, -2.8, 0.5, 2.8], "optB88-vdW": [1.53, 1.53, 0.9, 3.6, 5.4], "RPBE": [0.92, 0.92, 7.5, 9.0, 10.0], "log10_prefactor": 17.1}]}, "the_precursor_alone": {"about": "One dose and purge of the precursor on the clean face at 400 °C, in rev-vdW-DF2's simulation.", "gases_given_off_less_taken_up_per_nm2": {}, "left_on_each_nm2": {}}, "by_thermodynamics": {"about": "Each reactant's most favourable overall reaction by itself or with the film, whatever its rate, among the calculated solids and this network's gases, by rev-vdW-DF2's free energy at 300 °C.", "Mo(PF3)6": {"reaction": "103/5 Mo(s) + Mo(PF3)6(g) → 6 Mo3P(s) + 18/5 MoF5(s)", "electronic energy, and free energy at 200, 300 and 400 °C with each gas at 1 bar, in eV": {"rev-vdW-DF2": [-4.16, -3.54, -3.38, -3.25], "r²SCAN+rVV10": [-4.66, -4.03, -3.88, -3.74], "optB88-vdW": [-4.53, -3.91, -3.76, -3.62], "RPBE": [-2.52, -1.89, -1.74, -1.6]}, "agreement": "The functionals agree on the sign at 300 °C, where they differ by up to 2.14 eV, or 67% of its mean size."}, "O2": {"reaction": "Mo(s) + O2(g) → MoO2(s)", "electronic energy, and free energy at 200, 300 and 400 °C with each gas at 1 bar, in eV": {"rev-vdW-DF2": [-6.27, -5.32, -5.13, -4.94], "r²SCAN+rVV10": [-6.48, -5.53, -5.34, -5.15], "optB88-vdW": [-6.56, -5.61, -5.42, -5.23], "RPBE": [-5.19, -4.23, -4.04, -3.86]}, "agreement": "The functionals agree on the sign at 300 °C, where they differ by up to 1.38 eV, or 28% of its mean size."}, "H2": "none"}, "decomposition_in_the_gas": {"method": "Single points in Gaussian bases in our DFT code, on PBE0-D3(BJ) structures, for the single steps that a search with the learned potential OrbMol-v2 found likeliest. Saddles have transition-state theory's rates, and bonds that break without one a ceiling, from rejoining at every collision. The rates are for 10 Pa of the vapour in 100 Pa of N2, and are forward ones alone, so less is lost where the products rejoin. Surfaces, chains and routes of several steps aren't counted, and can be far faster. Against 5 measured rates of silanes' and aluminium alkyls' eliminations at high pressure, the rates were off by a mean factor of 18.1 in ωB97M-V, 19.8 in PBE0-D3(BJ) and 86.0 in r²SCAN-D4. As free-energy barriers, in ωB97M-V, 8 differences between them of over 0.2 eV (0.68 on average) were 29% off, and 100% had the right sign. So ωB97M-V missed our pass mark (tenfold, with differences under 50% off and 85% right in sign). No transition metal's rate was checked, nor the slowing at low pressure. These rates aren't in the simulation.", "Mo(PF3)6": {"fastest_at_400_°C": "Mo(PF3)6 → Mo(PF3)5 + PF3", "log10 of a ceiling on the calculated channels' forward rate per second at 200, 300 and 400 °C": {"ωB97M-V": [0.9, 4.5, 6.5], "PBE0-D3(BJ)": [0.1, 3.7, 6.2], "r²SCAN-D4": [0.7, 4.3, 6.5], "ωB97M(2)": [-0.1, 3.6, 6.1]}}, "O2": {"fastest_at_400_°C": "O2 → 2 O", "log10 of a ceiling on the calculated channels' forward rate per second at 200, 300 and 400 °C": {"ωB97M-V": [-48.3, -38.7, -32.0], "PBE0-D3(BJ)": [-49.1, -39.4, -32.5], "r²SCAN-D4": [-51.4, -41.2, -34.1], "ωB97M(2)": [-47.9, -38.4, -31.7], "CCSD(T)": [-45.8, -36.6, -30.2]}}, "H2": {"fastest_at_400_°C": "H2 → 2 H", "log10 of a ceiling on the calculated channels' forward rate per second at 200, 300 and 400 °C": {"ωB97M-V": [-39.8, -31.6, -25.8], "PBE0-D3(BJ)": [-38.0, -30.1, -24.5], "r²SCAN-D4": [-39.4, -31.3, -25.6], "ωB97M(2)": [-39.8, -31.6, -25.8], "CCSD(T)": [-40.2, -31.9, -26.1]}}}}, "simulated_growth": {"about": "Simulated every 25 °C. Growth is the metal's atoms a nm² in the last cycle, and counts from 0.15. It's unlimited, as in chemical vapour deposition, if it's over 30 or if a dose of the precursor by itself still deposits over a quarter as much after 200 to 1,900 s of it, on the shared steps, which lack any traps or routes that this cycle's add. That deposit may then still be changing, by tenfold or more. What one reactant deposits otherwise is named at about that share, and etching is a net loss of the metal. Such rates assume an endless supply of gas. Self-limited growth needn't be saturated, since the cycle may clear the residues that stop a reactant by itself. A window is where growth is self-limited, the metal's share of the deposit is within 9 at.% of the film's, the precursor doesn't go on depositing with its residues, and no foreign solid is named. One is named only if it's favoured at the end of every dose (in unlimited growth, of the precursor's), among the elements and the incomplete set of compounds, nearly all binary, that were calculated. The face also has to hold over one atom a nm² of each of its foreign elements, even if only in whole ligands, so a solid may be favoured within a window too. Of several, the one that gains most for each of its atoms is named, though another may be more stable. All four functionals put every checked deposition from a halide, a carbonyl or RuO4 too far uphill, by about half of its enthalpy's mean size, so a lack of growth, or etching, may be false even where they agree.", "doubt": "Near or below the simulated amounts of O*, DFT's layers rebuild the face or react, so their saturation is unsure, and a real face may go on reacting.", "rev-vdW-DF2": {"outcomes": {"50 to 425 °C": "no growth of Mo, with solid MoO2 favoured", "450 to 650 °C": "no growth of Mo"}, "°C": [100, 150, 200, 250, 300, 350, 400], "Mo in a cycle": [0, 0, 0, 0, 0, 0, 0], "Mo from the precursor alone": [0, 0, 0, 0, 0, 0, 0], "at_400_°C_where_the_cycles_give_no_growth": {"left_on_each_nm2": {"O*": 14}, "most_limiting_step": "Mo(PF3)6* → Mo(PF2)2(PF3)3* + PF3* + 2 F*, in the dose and purge of Mo(PF3)6. Its barrier on the bare face is 1.02 eV. Made ten times faster both ways, it raises the growth a few cycles later from 1.2e-05 to 0.00012, the most of 28 tried that pile up no residue. Over the last 20 of 200 more cycles the mean growth is 0.00011 with that haste, and 1.2e-05 without."}}, "r²SCAN+rVV10": {"outcomes": {"50 to 475 °C": "no growth of Mo, with solid MoO2 favoured", "500 to 650 °C": "no growth of Mo"}, "°C": [100, 150, 200, 250, 300, 350, 400], "Mo in a cycle": [0, 0, 0, 0, 0, 0, 0], "Mo from the precursor alone": [0, 0, 0, 0, 0, 0, 0], "at_400_°C_where_the_cycles_give_no_growth": {"left_on_each_nm2": {"O*": 14, "P*": 0.96, "PO*": 0.15, "F*": 0.051}, "most_limiting_step": "The face is still slowly filling with P, of which the doses remove less than they bring."}}, "optB88-vdW": {"outcomes": {"50 to 575 °C": "no growth of Mo, with solid MoO2 favoured", "600 to 650 °C": "no growth of Mo"}, "°C": [100, 150, 200, 250, 300, 350, 400], "Mo in a cycle": [0, 0, 0, 0, 0, 0, 0], "Mo from the precursor alone": [0, 0, 0, 0, 0, 0, 0], "at_400_°C_where_the_cycles_give_no_growth": {"left_on_each_nm2": {"O*": 14, "PO*": 0.49, "P*": 0.19}, "most_limiting_step": "The face is still slowly filling with P, of which the doses remove less than they bring."}}, "RPBE": {"outcomes": {"50 to 375 °C": "no growth of Mo, with solid Mo4O11 favoured", "400 to 650 °C": "no growth of Mo"}, "°C": [100, 150, 200, 250, 300, 350, 400], "Mo in a cycle": [0, 0, 0, 0, 0, 0, 0], "Mo from the precursor alone": [0, 0, 0, 0, 0, 0, 0], "at_400_°C_where_the_cycles_give_no_growth": {"left_on_each_nm2": {"O*": 14}}}, "rev-vdW-DF2, if every adsorbate crowds every other": {"50 to 650 °C": "no growth of Mo, with solid MoO2 favoured"}, "rev-vdW-DF2, if a metal atom can join or leave the film with one halogen, as at a kink": {"50 to 425 °C": "no growth of Mo, with solid MoO2 favoured", "450 to 650 °C": "no growth of Mo"}}, "one_simulated_cycle": {"about": "Cycle 100 of rev-vdW-DF2's simulation at 400 °C, on each nm². Only the largest amounts are given.", "doses": [{"dose": "Mo(PF3)6", "gases_given_off_less_taken_up": {}, "left_after_its_purge": {"O*": 14}}, {"dose": "O2", "gases_given_off_less_taken_up": {"O2(g)": -0.56}, "left_after_its_purge": {"O*": 15}}, {"dose": "H2", "gases_given_off_less_taken_up": {"H2(g)": -1.1, "H2O(g)": 1.1}, "left_after_its_purge": {"O*": 14}}]}, "simulated_window_up_to_400_°C": {"rev-vdW-DF2": "none", "r²SCAN+rVV10": "none", "optB88-vdW": "none", "RPBE": "none", "agreement": "No functional has one.", "rev-vdW-DF2, if every adsorbate crowds every other": "none", "rev-vdW-DF2, if a metal atom can join or leave the film with one halogen, as at a kink": "none"}}